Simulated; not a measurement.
{"step": "Al(CH3)2Cl* → Al(CH3)2* + Cl*", "covered_by": "Ni*, 21 in the cell, or 22.4 a nm²", "face": "NiAl(110)", "about": "Part of a network of reactions for the thermal atomic layer deposition of NiAl on itself. The slab was cut from the crystal at rev-vdW-DF2's lattice (a = 2.881 Å), and is 6.2 Å thick, with its lowest 50% of atoms held and Al and Ni outermost. In rev-vdW-DF2 it had the lowest surface energy of 8 endings of 5 low-index faces that aren't polar, each in its smallest cell, at chemical potentials midway between those of the film's equilibria with its two neighbouring solids. In rev-vdW-DF2's tests of this slab with Cl, CO and an adatom, a finer k-mesh than the energies' moved an energy of adsorption by up to 0.02 eV (1.2%), a wider cell (where the site was the same) by 0.01 eV (1.1%), and more held layers by 0.04 eV (2.9%), where the percentages are of those energies' mean size.", "method": "Plane-wave PAW DFT in our DFT code. rev-vdW-DF2 made the structures and vibrations, from starts that learned potentials proposed, and r²SCAN+rVV10, optB88-vdW and RPBE are single points on those structures. optB88-vdW is close kin to rev-vdW-DF2, so their agreement shows little. RPBE has no dispersion, so it binds large fragments too weakly, to the slab and to each other. A star marks what is adsorbed. Energies are electronic, with no zero-point energy unless they say so. PET-MAD ran with D3 dispersion. The slab is Al32Ni32, with its lowest 32 atoms held, in a cell of 0.94 nm² by 25 Å, with a dipole correction. Its k-mesh is 2×2 shifted for structures and 3×3 for energies, which are extrapolated from a Gaussian smearing of 0.2 eV. Each energy had a search for lower electronic states. rev-vdW-DF2's also tested for a magnet, and the other methods have spin only where it found one. In a bond or a structure the slab's atoms are marked (s) and the layer's (l), and z is from the slab's highest atom under the layer alone. Atoms count as bonded within 1.22 times the sum of their covalent radii plus 0.1 Å, and hollows of different stacking aren't told apart. Wavenumbers are with the slab held still, so by the reduced mass the stretch of a bond to one of its atoms is too low, by up to about half where that atom is much the lighter. The layer is held still too, so the stretch of a heavy atom's bond to one of its light atoms can be several times too low. The layer serves as the surface. Its atoms stay near their places in the lowest arrangement found in which all touch the slab, and none of the slab's moves by over about 1.8 Å. Each energy is taken against that layer alone. Whatever the equation names is added to the whole layer. Whether such a layer would form, or last at a process's temperature, isn't tested here. Each reactant and product is at its lowest found, in a cell of its own with the whole layer.", "the_layer_alone_in_rev-vdW-DF2": {"copies_by_their_bonds": {"Ni to 1 Al and 1 Ni": 8, "Ni to 2 Al and 1 Ni": 6, "Ni to 1 Al": 4, "Ni to 2 Al and 2 Ni": 2, "Ni to 1 Ni": 1}, "contacts_of_bonding_length_between_copies": {"Ni–Ni": 63}}, "search": "The learned potential PET-MAD began 18 scans and 40 guesses with the bonds half made, and refined the lowest. DFT tried 3 of its lowest paths, and a lower one may exist. Moves between sites are taken to be faster than the step.", "known_errors": ["Against 15 barriers of small molecules on Ru, Rh, Ir and NiAl, derived from measurements (three are those of functionals that match molecular beams, one of them RPBE), the mean absolute error was 0.41 eV (46% of the mean size) in rev-vdW-DF2, 0.50 (55%) in r²SCAN+rVV10, 0.35 (39%) in optB88-vdW and 0.16 (18%) in RPBE. On average rev-vdW-DF2 put the 7 from the gas 0.56 eV (77%) too low, the 5 splittings on the surface 0.29 eV (31%) too low and the 3 recombinations 0.28 eV (22%) too high. In rev-vdW-DF2, 29 differences between them of over 0.2 eV (0.87 on average) were 58% off, and 86% had the right sign. So rev-vdW-DF2 missed our pass mark (0.2 eV and 25%, with differences under 50% off and 85% right in sign). RPBE met it. Trends between faces are barely tested. No measured case had a halogen, a precursor or a large ligand, or was on Mo or a silicide.", "In all 26 whole reactions that were checked against tabulated enthalpies (of metal halides, carbonyls and RuO₄), all four methods put the way from the gaseous precursor to the film too far uphill, by a mean 1.6 to 1.9 eV a molecule (47% to 57% of the mean size). Their spread doesn't show this error, and how it's shared among the steps is unknown.", "That check is of clean faces. Among spectators only two values were checked, water's binding among O on Ru and CO's barrier to burning among O on Rh (with 0.44 of a layer, against the measured 0.5), and the mean absolute error was 0.18 eV (20% of the mean size) in rev-vdW-DF2, 0.33 (37%) in r²SCAN+rVV10, 0.18 (21%) in optB88-vdW and 0.27 (30%) in RPBE. These are too few for a pass.", "A lower arrangement may exist. A fragment that is no step's reactant has seldom had such a start.", "Of 161 random states and tops on covered faces, a search twice as long from another seed found one lower by over 0.1 eV for 29 (18%), by 1.12 eV at most, and only a higher one for 25. It found one for 1 of the 2 that had none.", "In 14 random cases with no spin in the narrower cells, VASP's r²SCAN+rVV10 gave the saddles' heights over their two ends within 0.008 eV of this program's on average (1.0% of their mean size), and 0.04 eV at worst."], "outcome": "The top is a saddle that was converged on DFT's forces, with a negative curvature along its mode. DFT relaxations from its two sides gave the structures before and after it. Those could stop at 0.05 eV/Å, so either may be a shelf and no true minimum.", "top_above_the_reactants_eV": {"covered": {"rev-vdW-DF2": 0.39, "r²SCAN+rVV10": 0.34, "optB88-vdW": 0.49, "RPBE": 0.8, "range": "0.46 eV, 91% of their mean size (0.15 eV without RPBE)"}, "clean": {"rev-vdW-DF2": 0.21, "r²SCAN+rVV10": 0.13, "optB88-vdW": 0.27, "RPBE": 0.31}}, "top_above_the_free_molecule_eV": {"covered": {"rev-vdW-DF2": -1.95, "r²SCAN+rVV10": -2.35, "optB88-vdW": -1.98, "RPBE": -1.17, "range": "1.18 eV, 63% of their mean size (0.40 eV without RPBE)", "signs": "agree"}, "clean": {"rev-vdW-DF2": -0.95, "r²SCAN+rVV10": -1.15, "optB88-vdW": -0.95, "RPBE": 0.05}}, "top_above_the_products_eV": {"covered": {"rev-vdW-DF2": 0.28, "r²SCAN+rVV10": 0.28, "optB88-vdW": 0.37, "RPBE": 0.56, "range": "0.28 eV, 75% of their mean size (0.09 eV without RPBE)"}, "clean": {"rev-vdW-DF2": 0.03, "r²SCAN+rVV10": 0.08, "optB88-vdW": 0.0, "RPBE": 0.06}}, "reaction_energy_eV": {"covered": {"rev-vdW-DF2": 0.1, "r²SCAN+rVV10": 0.06, "optB88-vdW": 0.12, "RPBE": 0.24, "range": "0.18 eV, 138% of their mean size (0.06 eV without RPBE)", "signs": "agree"}, "clean": {"rev-vdW-DF2": 0.18, "r²SCAN+rVV10": 0.05, "optB88-vdW": 0.27, "RPBE": 0.25}}, "rise_of_the_top_from_the_clean_face_eV": {"rev-vdW-DF2": -0.99, "r²SCAN+rVV10": -1.19, "optB88-vdW": -1.03, "RPBE": -1.22, "range": "0.23 eV, 21% of their mean size (0.20 eV without RPBE)", "signs": "agree"}, "rates": {"about": "By transition-state theory, at kT/h over the highest in free energy of the top and the two sides, with no tunnelling, diffusion or count of equivalent paths. Where two fragments meet, a constant is per site, and is to be multiplied by both coverages. The adsorbate's atoms vibrate harmonically on a rigid slab, with imaginary modes and those under 50 cm⁻¹ raised to that, which understates the entropy of what is loosely bound. They leave out the layer's own vibrations and the entropy of its arrangements.", "°C": [200, 300, 400], "forward": {"rev-vdW-DF2_zero_point_change_to_the_top_eV": 0.0, "rev-vdW-DF2_prefactor_over_the_top_at_300_°C_per_s": "1.1e+13", "log10_rate_constant_per_s": {"rev-vdW-DF2": [8.9, 9.7, 10.2], "r²SCAN+rVV10": [9.3, 10.0, 10.5], "optB88-vdW": [7.8, 8.7, 9.4], "RPBE": [4.5, 6.1, 7.1], "range": [4.8, 3.9, 3.4], "range_without_RPBE": [1.5, 1.3, 1.1]}}, "backward": {"rev-vdW-DF2_zero_point_change_to_the_top_eV": 0.0, "rev-vdW-DF2_prefactor_over_the_top_at_300_°C_per_s": "1.1e+12", "log10_rate_constant_per_s": {"rev-vdW-DF2": [9.0, 9.5, 9.9], "r²SCAN+rVV10": [9.1, 9.6, 10.0], "optB88-vdW": [8.2, 8.8, 9.3], "RPBE": [6.1, 7.1, 7.9], "range": [3.0, 2.5, 2.1], "range_without_RPBE": [0.9, 0.8, 0.7]}}, "from_the_gas": {"about": "Of an ideal gas that is trapped at every collision, and then either leaves or takes this step, on 15 sites a nm².", "collisions_per_site_and_s_at_10_Pa": [8400.0, 7600.0, 7000.0], "log10_chance_per_collision": {"rev-vdW-DF2": [0.0, 0.0, 0.0], "r²SCAN+rVV10": [0.0, 0.0, 0.0], "optB88-vdW": [0.0, 0.0, 0.0], "RPBE": [0.0, 0.0, 0.0], "range": [0.0, 0.0, 0.0], "range_without_RPBE": [0.0, 0.0, 0.0]}}}, "in_rev-vdW-DF2": {"apart": {"Al(CH3)2Cl*": "Al to 5 Ni; C to 1 Ni (×2); Cl to 1 Ni", "Al(CH3)2*": "Al to 4 Ni; C to 1 Ni", "Cl*": "Cl to 2 Ni"}, "along_the_path": {"before": {"eV_against_the_top_on_the_structures_mesh": -0.27, "parting_Al1–Cl10_Å": 2.31, "bonded": "Al to 5 Ni; C to 1 Ni (×2); Cl to 1 Ni"}, "top": {"eV_against_the_top_on_the_structures_mesh": 0.0, "parting_Al1–Cl10_Å": 2.62, "bonded": "Al to 5 Ni; C to 1 Ni; Cl to 1 Ni"}, "after": {"eV_against_the_top_on_the_structures_mesh": -0.34, "parting_Al1–Cl10_Å": 3.71, "bonded": "Al to 6 Ni; C to 1 Ni; Cl to 2 Ni"}}, "at_the_top": {"bonds_to_the_slab_Å": {"Al1–Ni(l)": [2.46, 2.5, 2.63, 2.67, 2.69], "C2–Ni(l)": [1.97], "Cl10–Ni(l)": [2.15]}, "own_bonds_Å": {"Al1–C2": 2.29, "Al1–C6": 1.97, "Al1–Cl10": 2.62}, "bader_charge_e": 0.37, "bader_charges_e": {"Al1": 2.07, "C2": -0.49, "C6": -0.7, "Cl10": -0.59}, "work_function_eV": {"the_layer_alone": 5.3, "with_it": 4.95}, "moment_of_the_cell_μB": {"the_layer_alone": 1.29, "with_it": 4.14}, "wavenumbers_cm-1": "79i 50 62 80 103 116 137 167 194 201 252 276 436 538 609 645 650 673 1162 1169 1358 1385 1390 1398 2886 2919 2942 2992 3008 3010", "structure_Å": "Al1 0.00 0.00 3.84; C2 -1.11 1.76 4.79; H3 -1.39 0.84 5.33; H4 -0.35 2.30 5.38; H5 -2.04 2.34 4.74; C6 1.33 -0.36 5.24; H7 1.78 -1.36 5.11; H8 2.14 0.39 5.20; H9 0.88 -0.32 6.25; Cl10 -1.78 -1.76 4.64; Ni(l) 0.89 -1.26 1.66; Ni(l) -0.78 2.12 2.88; Ni(l) -1.14 -2.03 2.60; Ni(l) -0.93 0.11 1.52; Ni(l) 1.15 1.06 1.66"}}, "doubts": ["Some of these results are doubtful; see the notes after them."], "notes_on_the_results": {"doubts": ["Al(CH3)2Cl* moves distant atoms of the slab or the layer by up to 0.49 Å, so its energy may include a change of the face itself.", "Al(CH3)2Cl* has a moment in r²SCAN+rVV10 that differs from rev-vdW-DF2's by over 2 μB, so that energy may include the slab's own magnetism.", "Al(CH3)2Cl* had the program's warning on its electronic state: unconfirmed state.", "Al(CH3)2* has a moment in r²SCAN+rVV10 that differs from rev-vdW-DF2's by over 2 μB, so that energy may include the slab's own magnetism.", "In rev-vdW-DF2 1 of 5 starts of Al(CH3)2* didn't stay as they were. The lowest of those became Al(CH3)* + CH3*, 0.11 eV below the given state, which may be short-lived.", "Cl* moves an atom of the slab or the layer by 1.38 Å, so it doesn't simply lie on the face as that was cut.", "Cl* has a moment in r²SCAN+rVV10 that differs from rev-vdW-DF2's by over 2 μB, so that energy may include the slab's own magnetism.", "The top moves distant atoms of the slab or the layer by up to 0.81 Å, so its energy may include a change of the face itself.", "The top has a moment in r²SCAN+rVV10 that differs from rev-vdW-DF2's by over 2 μB, so that energy may include the slab's own magnetism.", "The layer alone has a moment in r²SCAN+rVV10 and RPBE that differs from rev-vdW-DF2's by over 2 μB, so that energy may include the slab's own magnetism.", "The layer alone had the program's warning on its electronic state: unconfirmed state."]}, "run_times": ["a search for a fragment's layers with the learned potential PET-MAD (86 atoms): 1,406 s on 16 vCPUs (AMD EPYC).", "anneals by molecular dynamics, and relaxations with a learned potential, and not DFT (85 atoms): 86 s on one shared H100.", "relaxations with a learned potential, and not DFT (85 atoms): 1 s on one shared H100.", "rev-vdW-DF2 relaxation of a slab in our DFT code, 5 runs (85 atoms): 142 to 207 s each on 16 vCPUs (AMD EPYC).", "rev-vdW-DF2 single point on a slab in our DFT code, with a search for lower electronic states, 4 runs (85 to 95 atoms): 182 to 489 s each on 16 vCPUs (AMD EPYC, Intel Xeon).", "a search for a fragment's poses with the learned potential PET-MAD (95 atoms): 1,203 s on 16 vCPUs (AMD EPYC).", "a search for a step's saddles with the learned potential PET-MAD (95 atoms): 721 s on 16 vCPUs (AMD EPYC).", "rev-vdW-DF2 search for a saddle and its ends in our DFT code, with the learned potential PET-MAD choosing the steps (95 atoms): 786 s on 16 vCPUs (AMD EPYC).", "r²SCAN+rVV10 single point on a slab in our DFT code, with a search for lower electronic states, 2 runs (85 to 95 atoms): 469 to 1,963 s each on 16 vCPUs (AMD EPYC, Intel Xeon).", "optB88-vdW single point on a slab in our DFT code, with a search for lower electronic states, 2 runs (85 to 95 atoms): 544 to 643 s each on 16 vCPUs (AMD EPYC, Intel Xeon).", "RPBE single point on a slab in our DFT code, with a search for lower electronic states, 2 runs (85 to 95 atoms): 165 to 316 s each on 16 vCPUs (AMD EPYC).", "rev-vdW-DF2 force constants of an adsorbate by finite differences in our DFT code, 2 runs (95 atoms): 386 to 652 s each on 16 vCPUs (AMD EPYC, Intel Xeon)."]}